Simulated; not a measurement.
{"formula": "YScNi2", "space_group": "Fm-3m", "property": "optical response and colour of a metal", "method": {"name": "r²SCAN", "program": "dft", "known_error": "In our tests on 21 metals, its reflectance near 633 nm missed the measured one by 4 percentage points in the median, but by 19 to 28 in copper, TiN and AuAl₂, and in an earlier test by 38 in VN."}, "notes": ["The spectrum is that of independent particles, without local fields or spin–orbit coupling. The free electrons' damping isn't calculated, but taken as 0.1 eV. The transitions between bands are smeared by 0.1 eV, and their lifetimes, which would smooth peaks and dips, are left out.", "A reflectance is a flat surface's at normal incidence, and the colour is that of its mirror reflection in daylight. They and ε are means over polarisations. The film is free-standing and has that mean ε, and the sunlight is AM1.5G. The sphere is far smaller than the wavelength, and a value for a range is a mean over photon energy. The dip is the lowest clear local minimum from 390 to 750 nm, and its place is only rough.", "The lowest plasmon is taken as the first energy at which ε₁ rises through zero with an ε₂ under 2, or under 5 if that zero is sharp. The strongest peak of energy loss can lie far higher. Over 8 eV ε₁ often grazes zero, so the plasmon can be many eV wide, and another zero could have counted. Its energy hasn't been tested against measurement."], "values": {"unscreened_plasma_energy_of_free_electrons_eV": 6.18, "lowest_plasmon_eV": 12.66, "interband_onset_eV": null, "reflectance_percent": {"450 nm": 39, "550 nm": 40, "633 nm": 42, "650 nm": 44}, "permittivity_at_633_nm": {"ε1": -0.61, "ε2": 9.0}, "dip_in_reflectance": {"wavelength_nm": 450, "reflectance_percent": 39}, "interband_ε2": {"0.5 eV": 3.8, "0.75 eV": 12, "1 eV": 16, "1.25 eV": 15, "1.5 eV": 10, "2 eV": 8.7, "3 eV": 11, "5 eV": 6.9}, "plasmonic_quality_−ε1/ε2_at_633_nm": 0.07, "colour_CIELAB": {"L*": 70, "a*": 0, "b*": 1, "C*": 1}, "sunlight_absorbed_by_an_opaque_piece_percent": 41, "daylight_through_a_10_nm_film_percent": 40, "absorption_of_a_small_sphere_in_water_um2_per_um3": {"400 to 700 nm": 21, "700 to 1350 nm": 8.7}, "mean_interband_ε2_from_800_to_2500_nm": 12}, "structure": {"cell": {"a": 6.525}, "sites": [["Y", "4a", 0, 0, 0], ["Sc", "4b", 0.5, 0.5, 0.5], ["Ni", "8c", 0.25, 0.25, 0.25]], "relaxed_in": "r²SCAN", "starting_structure": "a calculated one from the Alexandria database"}, "ground_state": {"method": "r²SCAN", "program": "dft", "energy_above_hull_meV_per_atom": 65, "magnetic_order": "none"}, "notes_on_the_results": {"notes": ["The mean ε₁ first rises through zero at 2.01 eV, but with an ε₂ of 9.3 that is too damped to count as a plasmon. The lowest zero that is sharp, or has little loss, is the plasmon at 12.66 eV.", "Up to 8 eV, the mean ε₂ of the transitions between bands has local peaks of 16 at 1.0 eV, 11 at 3.0 eV, 12 at 4.4 eV and 12 at 5.9 eV. It is already over 1 at 0.3 eV, the lowest energy that is looked at, so no onset is given. A clear window, in which it stays under 1 just above the plasmon, is looked for only where the plasmon lies under 5 eV.", "Between 0.5 and 5 eV, a small sphere of it in water absorbs with its most prominent peak at 4.88 eV, where its cross-section for each volume is 72 μm² per μm³ and ε is −1.7 + 6.8i. The sphere's plasmon needs ε₁ near −3.5 and a small ε₂.", "The remaining notes are on the crystal's structure and ground state.", "Another structure of this formula, one from Alexandria in space group Amm2, lies 27 meV per atom below the crystal."]}, "run_times": {"this_property": ["r²SCAN single point with independent-particle optics (4 atoms, 1,024 k-points, 72 bands, k·p interpolation between the k-points): 21 s on 4 vCPUs (Intel Xeon)."]}}